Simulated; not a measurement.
{"formula": "Ba2PrRuO6", "space_group": "Fm-3m", "property": "Bader charges", "method": {"name": "r²SCAN, with Bader's analysis of the density", "program": "our DFT code", "known_error": "In our tests on ten compounds of lanthanides with 4f in the core, our DFT code's charge on the lanthanide was 0.03 to 0.08 e higher than VASP's, and no other element's differed by more."}, "notes": ["A Bader charge is not an oxidation state: in a salt it's usually smaller, and in an alloy it also counts how the atoms share the space.", "Our own script averages the atoms' charges, and gives any maximum of the density on a bond between two like atoms of a non-metal or metalloid to those atoms.", "The remaining notes are on the crystal's structure and ground state.", "Pr is calculated as trivalent, with its 4f electrons held in the core, so their moment and levels are left out. Its PAW file is pslibrary's, regenerated with an added f projector that was set by agreement with VASP.", "Pr's filled 4f level can really lie above the anions' bands, and narrow the gap greatly.", "r²SCAN can choose the wrong magnetic order, or give one to a crystal that really has none."], "caution": "The crystal's structure or ground state is in some doubt; see the notes after the results.", "structure": {"cell": {"a": 8.554}, "sites": [["Ba", "8c", 0.25, 0.25, 0.25], ["Pr", "4a", 0, 0, 0], ["Ru", "4b", 0.5, 0.5, 0.5], ["O", "24e", 0.2719, 0, 0]], "relaxed_in": "r²SCAN", "starting_structure": "a calculated one from the Materials Project"}, "values": {"mean_charges_e": {"Ba": 1.59, "Pr": 2.14, "Ru": 2.16, "O": -1.25}, "mean_basin_volumes_Å3": {"Ba": 23.8, "Pr": 16.0, "Ru": 9.6, "O": 13.9}}, "ground_state": {"method": "r²SCAN", "program": "our DFT code", "energy_above_hull_meV_per_atom": 0, "magnetic_order_without_4f_moments": "antiferromagnetic"}, "notes_on_the_results": {"notes": ["The remaining notes are on the crystal's structure and ground state.", "Without a U, the gap in r²SCAN of a compound with moments on an open d shell can be several times too narrow.", "The ground state leaves out spin–orbit coupling, which is strong on Ru, and can change or remove the moments, and with them the order and any gap."]}, "run_times": {"this_property": ["Our DFT code, r²SCAN single point with Bader charges (20 atoms, 108 k-points, spin-polarised): 73 s on 4 vCPUs (AMD EPYC)."]}}